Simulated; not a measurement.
{"formula": "PrZn5", "space_group": "P6/mmm", "property": "phonon-limited electrical resistivity", "method": {"name": "Harmonic phonons and their coupling to the electrons by linear response in r²SCAN, without spin–orbit coupling, and then the Boltzmann equation, whose result our own script scales to the converged plasma energy", "program": "our DFT code", "known_error": "In our tests it gave 0.35 to 1.6 times the measured resistivities of 37 compounds, and typically 0.85 times, but no crystal in those tests has 4f moments."}, "notes": ["The mesh of phonons stands for a supercell 13 Å wide. The electrons' smearing of 0.4 eV, with which the phonons were calculated, can hide a weak charge-density wave. For the sums over the Fermi surface, the phonons and their coupling were interpolated onto a much denser mesh.", "The resistivity that is given without an axis is the inverse of the conductivity's mean over directions, the mean free path is a mean too, and the plasma energy a root mean square.", "The 4f moments of Pr, which would scatter the carriers too, are left out.", "In our tests on 20 superconductors, λ in r²SCAN was typically 1.5 times the value inferred from experiment.", "The remaining notes are on the crystal's structure and ground state.", "Pr is calculated as trivalent, with its 4f electrons held in the core, so their moment and levels are left out. Its PAW file is pslibrary's, regenerated with an added f projector that was set by agreement with VASP."], "caution": "Some of these results are doubtful; see the notes after them.", "structure": {"cell": {"a": 5.378, "c": 4.175}, "sites": [["Pr", "1a", 0, 0, 0], ["Zn", "2c", "1/3", "2/3", 0], ["Zn", "3g", 0.5, 0, 0.5]], "relaxed_in": "r²SCAN", "starting_structure": "a calculated one from the Materials Project"}, "values": {"resistivity_300K_microohm_cm": 30, "resistivity_by_axis_300K_microohm_cm": {"a": 36, "c": 22}, "resistivity_rise_300K_percent_per_K": 0.35, "resistivity_77K_microohm_cm": 5.9, "resistivity_of_8nm_wire_along_best_of_three_axes_300K_microohm_cm": 33, "current_weighted_mean_free_path_300K_nm": 6.3, "drude_lifetime_300K_fs": 8.2, "electronic_thermal_conductivity_by_wiedemann_franz_300K_W_per_m_K": 25, "plasma_energy_eV": 4.5, "plasma_energy_by_axis_eV": {"a": 4.2, "c": 5.0}, "root_mean_square_fermi_speed_1e6_m_per_s": 0.64, "states_of_both_spins_at_fermi_level_per_eV_per_atom": 0.33, "electron_phonon_coupling_lambda": 0.55, "transport_electron_phonon_coupling": 0.52, "phonon_energy_below_which_half_of_the_transport_coupling_lies_meV": 11, "phonon_energy_below_which_half_of_the_resistivity_at_77K_lies_meV": 10}, "ground_state": {"method": "r²SCAN", "program": "our DFT code", "energy_above_hull_meV_per_atom": 0, "magnetic_order_without_4f_moments": "none"}, "notes_on_the_results": {"notes": ["In μΩ cm, the resistivity is 1207 times the transport coupling, λ_tr, over the square of the plasma energy in eV, times 0.98 for how fully 300 K excites the phonons, and times 0.97 for the rest: the current favours the states that scatter least, and the bands change within kT of the Fermi level. The rise with temperature and the value at 77 K are by Ziman's formula, which at 77 K lay 10 to 80% above the full Boltzmann equation in our tests.", "The wire is a square one along c, the best of three directions at right angles, whose walls scatter every electron diffusely. Wires in other directions may differ: in our two tests on cubic metals, they gave up to 7% more in NiAl, and about twice as much in ReO₃.", "The mean free path isn't scaled to the converged plasma energy, and its convergence with the mesh for the Fermi surface wasn't checked. With an eighth of the points on the mesh for the Fermi surface, the resistivity comes out within 1%, and the wire's differs by 1%. The full mesh's density of states is within 3% of the converged one. The phonons' own mesh wasn't refined. The phonons were calculated directly at none of the wavevectors that would double the primitive cell, so an instability there could be missed.", "The remaining notes are on the crystal's structure and ground state.", "Learned potentials relaxed some other structures of this formula and put them higher, and DFT didn't calculate them, so one may still be lower."]}, "run_times": {"this_property": ["Our DFT code, r²SCAN single point, 2 runs (6 atoms): 6 s (150 k-points) and 12 s (972 k-points) on 4 vCPUs (Intel Xeon).", "Our DFT code, r²SCAN relaxation (6 atoms, 441 k-points, 2 steps): 10 s on 4 vCPUs (Intel Xeon).", "Our DFT code, r²SCAN DFPT electron–phonon coupling with its ground state, Boltzmann resistivity and Eliashberg equations (6 atoms, 9×9×9 k-mesh, 3×3×3 q-mesh, 20×20×20 fine k- and q-mesh): 9.0 min on 60 vCPUs (Intel Xeon).", "Together these used 9.0 vCPU-hours."]}}